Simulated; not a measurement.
{"formula": "WTe4Cl", "space_group": "P-1", "property": "relaxed structure and formation energy", "method": {"name": "r²SCAN+rVV10", "program": "our DFT code", "known_error": "On crystals of molecules or chains in our tests, it missed measured formation enthalpies by 0.07 eV per atom and volumes by 3% on average. Its competing phases and elements may have used any of our builds. Put on one zero, their energies agreed within 0.13 meV per atom in nine of ten, but about one magnetic run in fifty ended in another state."}, "notes": ["A learned potential took the relaxation's first steps, and DFT finished it. No distortion of lower symmetry was looked for, except any that an order of spins or orbitals brings, so the crystal may be unstable against one.", "The values with spin–orbit coupling rest on a further run, with no atom moved. All the others leave it out. In our tests on six compounds, our DFT code and VASP differed by 0.01 eV per atom on average in the coupling's effect on the formation energy.", "The hull is built from a list of measured and predicted phases of these elements, in the same method. Most of those were relaxed by a learned potential and then loosely by DFT, which in a few left the potential's cell as it was.", "In our tests the cohesive energies of 22 transition metals missed by 0.4 eV per atom on average, and a compound carries its elements' errors in proportion.", "A label such as Te1 counts that element's sites, in the structure's order.", "The formation energy is relative to bcc W, trigonal Te and Cl₂ molecules.", "Our list of phases has no other structure of this formula, so none was compared.", "Without spin–orbit coupling, a narrow gap in r²SCAN+rVV10 of a compound of Sb, Te, Hg or Tl can be too wide as well as too narrow."], "structure": {"cell": {"a": 6.819, "b": 7.826, "c": 7.822, "alpha": 113.65, "beta": 102.01, "gamma": 102.27}, "sites": [["W", "2i", 0.2169, -0.0003, 0.4987], ["Te", "2i", 0.0261, 0.8781, 0.7279], ["Te", "2i", 0.1287, 0.3379, 0.689], ["Te", "2i", 0.3926, 0.8591, 0.1841], ["Te", "2i", 0.4532, 0.7551, 0.5581], ["Cl", "2i", 0.2545, 0.4072, 0.0778]], "relaxed_in": "r²SCAN+rVV10", "before_relaxation": {"source": "a calculated one from the Open Quantum Materials Database", "space_group": "P-1", "cell": {"a": 6.876, "b": 8.282, "c": 8.283, "alpha": 116.54, "beta": 102.74, "gamma": 101.13}, "sites": [["W", "2i", 0.2178, 0, 0.4997], ["Te", "2i", 0.0324, 0.8893, 0.7165], ["Te", "2i", 0.1284, 0.329, 0.695], ["Te", "2i", 0.3841, 0.8521, 0.1916], ["Te", "2i", 0.4591, 0.7671, 0.5503], ["Cl", "2i", 0.2508, 0.4117, 0.0736]]}}, "values": {"formation_energy_eV_per_atom": -0.254, "energy_above_hull_meV_per_atom": 21, "cohesive_energy_eV_per_atom": 3.54, "band_gap_eV": 0.88, "gap_is_direct": false, "least_direct_gap_eV": 0.93, "density_g_per_cm3": 6.87, "volume_Å3_per_atom": 29.41, "magnetic_order": "none", "formation_energy_with_spin_orbit_eV_per_atom": -0.235, "band_gap_with_spin_orbit_eV": 0.82, "least_direct_gap_with_spin_orbit_eV": 0.87, "dimensions_of_bonding": 1, "is_polar": false, "nearest_neighbours_Å": {"Te–Te": 2.68, "W–Te": 2.73, "Te–Cl": 2.77}, "neighbours": {"W": "8 Te at 2.73 to 2.88 Å and 1 W at 2.96 Å", "Te1": "2 W at 2.76 Å and 1 Te at 2.83 Å", "Te2": "2 W at 2.73 and 2.74 Å, 1 Cl at 2.77 Å and 1 Te at 2.83 Å", "Te3": "1 Te at 2.68 Å and 2 W at 2.88 Å", "Te4": "1 Te at 2.68 Å and 2 W at 2.86 Å", "Cl": "1 Te at 2.77 Å"}, "lowest_mixture_of_other_formulas": [{"formula": "Te", "share_of_atoms": 0.417}, {"formula": "WTe2", "space_group": "Pmn2_1", "share_of_atoms": 0.375, "formation_energy_eV_per_atom": -0.115, "structure_is_from": "the Materials Project"}, {"formula": "WCl4", "space_group": "C2/m", "share_of_atoms": 0.208, "formation_energy_eV_per_atom": -1.113, "structure_is_from": "the Materials Project"}], "energy_above_that_mixture_meV_per_atom": 21}, "notes_on_the_results": {"notes": ["The strongest bonds, judged by their lengths, form chains, and the shortest contact between those is Te–Cl at 3.16 Å.", "No moments survive from a start with parallel spins.", "The band gap is indirect, from the zone-boundary point k = (0, 0.5, −0.5) to a point near k = (−0.39, 0.59, 0.09). The least direct gap lies at the zone-boundary point k = (0, 0.5, −0.5). Here k is in the reciprocal axes of the conventional cell."]}, "run_times": {"relaxation_and_ground_state": ["The learned potential PET-MAD, first guess at the structure, which DFT may not use (12 atoms): 9 s on 4 vCPUs (AMD EPYC).", "Our DFT code, r²SCAN+rVV10 single point (12 atoms, 36 k-points, spin-polarised): 17 s on 16 vCPUs (Intel Xeon).", "Our DFT code, r²SCAN+rVV10 single point (12 atoms, 36 k-points): 22 s on 4 vCPUs (Intel Xeon).", "Our DFT code, r²SCAN+rVV10 relaxation, 2 runs (12 atoms): 15 s (120 k-points, 2 steps) and 16 s (36 k-points, 11 steps) on 16 vCPUs.", "Our DFT code, r²SCAN+rVV10 single point with band energies, 3 runs (12 atoms, 80 k-points): from 12 s (bands at 45 k-points) to 30 s (bands at 240 k-points) on 16 vCPUs (Intel Xeon), summing to 55 s.", "Our DFT code, r²SCAN+rVV10+SOC single point with band energies (12 atoms, 36 k-points, bands at 13 k-points): 27 s on 16 vCPUs (Intel Xeon).", "Together these used 37 vCPU-minutes."]}}